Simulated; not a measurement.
{"formula": "BaSrNi4Sn2", "space_group": "P-6m2", "property": "Bader charges", "method": {"name": "r²SCAN, with Bader's analysis of the density", "program": "our DFT code", "known_error": "In our tests on over 100 crystals, our DFT code's and VASP's mean charges of an element differed by 0.01 e in the median, and by about 0.3 e at most, in perchlorates, where our DFT code's match a calculation with all the electrons."}, "notes": ["A Bader charge is not an oxidation state: in a salt it's usually smaller, and in an alloy it also counts how the atoms share the space.", "Our own script averages the atoms' charges, and gives any maximum of the density on a bond between two like atoms of a non-metal or metalloid to those atoms.", "Electrons between the atoms, as in an electride, count as an atom's unless the density has a maximum there.", "The values leave out spin–orbit coupling."], "values": {"mean_charges_e": {"Ba": 1.21, "Sr": 1.37, "Ni": -0.51, "Sn": -0.27}, "mean_basin_volumes_Å3": {"Ba": 29.5, "Sr": 21.0, "Ni": 18.5, "Sn": 27.3}}, "structure": {"cell": {"a": 4.366, "c": 10.86}, "sites": [["Ba", "1a", 0, 0, 0], ["Sr", "1d", "1/3", "2/3", 0.5], ["Ni", "2g", 0, 0, 0.286], ["Ni", "2h", "1/3", "2/3", 0.2283], ["Sn", "2i", "2/3", "1/3", 0.259]], "relaxed_in": "r²SCAN", "starting_structure": "a calculated one from the Open Quantum Materials Database"}, "ground_state": {"method": "r²SCAN", "program": "our DFT code", "energy_above_hull_meV_per_atom": 102, "magnetic_order": "none"}, "run_times": {"this_property": ["Our DFT code, r²SCAN single point with Bader charges (8 atoms, 605 k-points): 30 s on 4 vCPUs (AMD EPYC)."]}}